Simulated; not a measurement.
{"material": "amorphous SiO₂/largely crystalline HfO₂ with an oxide layer of Nb", "family": "dipole layers between amorphous silica and largely crystalline hafnia", "design": {"dopant": "Nb", "codopant": null, "share": 50}, "added_cations_1e14_per_cm2": {"Nb": 7.26}, "method": "Learned potentials made this structure. NEP89 quenched the two films, and PET-MAD relaxed them, and then, with every mass set to 25 u, melted the middle of the stack at 5000 K, held it at 3200 K for 4.5 ps, cooled it to 1400 K in 9 ps and then to 100 K, and relaxed it. r²SCAN at 500 eV (PAW, Γ point, dipole correction) then relaxed it for up to 12 steps, towards 0.12 eV/Å. Atoms tagged 0 stayed where the potentials put them, and those tagged 2 moved as one body. The undoped stacks' and crystalline oxides' values were calculated beforehand in the DFT code, with the same PAW files. A threshold shift is the vacuum step of a blank, which is the same stack with a layer of HfO₂, less this stack's.", "check_against_measurements": "This method missed its check: for six elements, differences between mean shifts were 0.32 V off, where 0.25 was allowed and predicting no change gives 0.44. That supports a large change's direction, and not its size. The other quantities are unchecked. No measured shift was compared for Nb.", "limits": "There is no silicon channel, gate metal or fixed charge, and the layer was put at the interface by hand. The potentials have no explicit long-range electrostatics. PET-MAD's energies favour large dipoles more than r²SCAN's do, so it probably exaggerates differences between layers. The slab's free faces can set its gap. The melt's height is fixed by an assumed volume for each oxide, which the added thickness mostly repeats.", "note": "This is one small glass. Its step scatters from glass to glass by 0.6 to 1.2 V, depending on the layer, so only the mean of many is a prediction. A state's shares are as the DFT code divides it among the atoms, and another division would give other shares.", "zero_of_the_shifts": "The blank only adds HfO₂ to HfO₂, which should shift nothing, yet its vacuum step lies 0.26 ± 0.05 V from that of the stack with no layer, for an unknown cause. So the zero of these shifts is unsure by about that much, and those from the blank were mostly more negative than the measured ones. This layer's mean shift is negative from the blank and positive from the stack with no layer, so the calculation doesn't show which way it moves a threshold.", "threshold_shift_of_all_cells_V": {"mean": -0.194, "standard_error": 0.054, "cells": 128, "mean_from_the_stack_with_no_layer": 0.071}, "r2SCAN": {"vacuum_step_hafnia_less_silica_eV": -1.777, "slab_gap_eV": 3.111, "highest_filled_state_shares": {"O": 0.96, "Si": 0.02, "Hf": 0.01, "Nb": 0.01}, "lowest_empty_state_shares": {"O": 0.31, "Si": 0.0, "Hf": 0.03, "Nb": 0.66}, "threshold_shift_V": -0.077, "largest_force_left_eV_per_angstrom": 0.107, "dopants": {"Nb": {"effective_coordination_number": 5.01, "oxygen_bond_angstrom": 1.948, "share_of_its_oxygens_on_Si": 0.32, "share_of_its_oxygens_on_Hf": 0.44}}, "Si_O_Si_bridges": 42, "oxygens_on_one_Si": 12, "O_O_bonds": 0}, "structure_from_the_learned_potentials": {"cell_angstrom": [10.5, 10.5, 30.0], "elements": "O O O O O O O O O O Si O O Si O Si O Si Si Si O O Si O Si Si O O O O O O O O O Si Si Si Si O O O O Si Si Si Si O O O O O O Si O Si Si Si O Si Si O O O Si O O O O O O O Hf O O Hf O O O Hf Hf O Hf O Hf Hf Hf Hf O Hf O O Hf O O O Hf Hf Hf O O O O O O O O O O O O Hf Hf O Hf Hf O O O Hf O O Hf O O O O O Hf O O O O O O Hf O O Hf O O O O Hf O Nb O O O O O O O O O O O O Nb O Nb Nb Nb O Nb O O O O O Nb Nb", "tags": "0000001010011001100101110011100000010111111100110101001010111010101111111112112222111122112121221122222111122212112212111111212121221221221122221111111111111111111111111111", "positions_angstrom": [[5.554, 1.892, 6.384], [6.562, 4.452, 5.876], [10.26, 9.547, 7.822], [0.335, 1.472, 8.94], [4.855, 10.169, 7.749], [3.696, 0.195, 5.408], [8.554, 5.597, 12.398], [0.95, 10.071, 5.495], [0.814, 0.16, 15.143], [6.982, 8.707, 7.85], [5.445, 3.518, 6.679], [3.878, 7.081, 14.058], [8.873, 10.174, 9.868], [2.313, 3.588, 6.312], [0.058, 5.784, 8.087], [3.447, 7.432, 9.696], [1.269, 5.105, 10.348], [0.138, 5.9, 6.473], [1.889, 1.726, 8.544], [5.466, 7.244, 14.221], [4.656, 7.613, 8.654], [2.057, 7.199, 8.904], [2.119, 9.771, 15.45], [7.575, 3.41, 9.821], [2.177, 0.62, 5.868], [10.296, 10.442, 9.15], [0.603, 4.233, 17.066], [1.879, 8.715, 12.162], [7.436, 1.229, 11.226], [8.821, 9.131, 5.791], [3.919, 3.954, 6.221], [5.776, 3.847, 8.268], [0.394, 7.495, 6.123], [2.238, 0.575, 7.477], [6.264, 9.827, 5.608], [7.511, 10.178, 10.789], [7.304, 8.705, 6.236], [3.628, 2.009, 10.979], [0.766, 6.364, 9.449], [0.349, 6.99, 13.116], [9.943, 9.324, 12.48], [6.794, 3.709, 12.295], [3.503, 8.948, 10.314], [2.6, 5.001, 11.287], [7.601, 5.665, 6.319], [6.919, 4.729, 9.072], [8.614, 9.286, 13.432], [5.202, 2.244, 10.844], [7.612, 5.646, 7.941], [2.402, 5.397, 12.811], [9.173, 5.46, 5.872], [8.606, 0.014, 14.549], [2.057, 3.175, 7.86], [10.387, 9.056, 6.279], [1.056, 10.002, 10.16], [5.102, 0.3, 6.265], [6.994, 5.36, 12.031], [5.566, 8.991, 8.614], [3.644, 6.118, 10.646], [2.387, 9.833, 11.096], [6.757, 2.643, 11.014], [7.103, 7.134, 5.782], [6.142, 6.301, 13.048], [1.957, 2.213, 5.446], [0.369, 8.124, 11.964], [1.336, 4.87, 5.962], [6.191, 9.616, 10.006], [6.614, 5.628, 10.435], [3.019, 3.442, 11.379], [0.021, 7.396, 10.513], [3.101, 1.595, 9.536], [7.524, 9.392, 12.208], [1.826, 0.678, 18.965], [1.427, 2.007, 20.789], [8.196, 6.996, 21.002], [1.176, 7.064, 23.06], [7.155, 4.618, 17.204], [6.336, 2.444, 19.031], [8.176, 5.698, 24.535], [9.926, 4.399, 24.164], [4.679, 1.815, 23.062], [4.679, 5.696, 24.532], [9.889, 2.721, 20.255], [8.003, 9.485, 20.575], [2.848, 7.299, 19.926], [7.3, 0.549, 19.417], [6.424, 9.648, 24.162], [6.429, 4.402, 24.162], [1.031, 7.205, 20.985], [6.458, 7.743, 20.142], [6.425, 8.175, 22.77], [8.134, 1.798, 20.891], [1.175, 1.813, 23.064], [9.329, 5.59, 18.424], [1.175, 8.504, 24.585], [8.174, 0.446, 24.539], [4.283, 9.436, 18.096], [9.901, 9.192, 20.768], [9.924, 9.65, 24.162], [2.927, 2.925, 22.778], [9.926, 2.925, 22.776], [8.173, 8.505, 24.582], [4.68, 3.255, 24.589], [4.407, 7.441, 18.371], [4.419, 4.585, 17.493], [2.588, 9.955, 17.014], [6.164, 5.545, 19.596], [4.673, 0.446, 24.534], [9.926, 8.175, 22.772], [2.926, 8.176, 22.772], [2.537, 9.266, 19.498], [8.176, 7.063, 23.057], [2.722, 3.673, 20.657], [2.624, 3.015, 18.613], [4.675, 7.064, 23.058], [2.927, 4.399, 24.164], [9.895, 7.916, 19.272], [1.177, 5.694, 24.533], [4.642, 7.378, 20.972], [6.561, 3.868, 20.565], [8.568, 7.823, 14.164], [8.309, 0.277, 17.827], [9.007, 7.47, 17.553], [0.456, 5.233, 14.607], [8.177, 3.256, 24.589], [9.04, 2.212, 15.976], [9.924, 5.646, 22.577], [5.827, 9.62, 19.461], [8.176, 1.813, 23.064], [4.642, 3.133, 20.948], [1.176, 3.253, 24.592], [2.919, 0.397, 22.578], [8.564, 4.278, 20.722], [2.926, 5.648, 22.578], [9.922, 0.397, 22.579], [9.86, 5.93, 20.32], [4.676, 8.504, 24.586], [6.423, 0.398, 22.578], [4.613, 2.519, 17.924], [1.636, 6.62, 18.246], [1.173, 0.445, 24.536], [6.428, 5.647, 22.575], [6.429, 2.926, 22.775], [2.925, 9.651, 24.163], [7.095, 7.46, 18.158], [2.249, 5.006, 17.672], [10.49, 0.289, 19.883], [5.827, 6.612, 15.724], [9.853, 8.993, 16.643], [3.124, 5.297, 19.629], [4.816, 1.707, 16.214], [5.582, 9.773, 16.637], [5.783, 8.847, 14.197], [9.084, 6.111, 16.097], [8.395, 4.213, 14.784], [6.376, 1.339, 14.065], [9.218, 2.997, 18.439], [9.256, 2.197, 12.939], [5.258, 0.099, 14.996], [3.437, 10.303, 14.596], [5.873, 5.869, 17.481], [9.199, 4.14, 16.9], [9.346, 5.988, 14.124], [3.072, 0.669, 11.78], [9.795, 0.336, 16.374], [3.911, 0.872, 18.838], [0.673, 4.363, 20.372], [1.783, 8.203, 15.151], [2.647, 5.544, 15.914], [0.55, 1.12, 17.536], [2.083, 6.481, 14.34], [8.128, 2.306, 14.204]]}, "structure_after_r2SCAN": {"cell_angstrom": [10.5, 10.5, 30.0], "elements": "O O O O O O O O O O Si O O Si O Si O Si Si Si O O Si O Si Si O O O O O O O O O Si Si Si Si O O O O Si Si Si Si O O O O O O Si O Si Si Si O Si Si O O O Si O O O O O O O Hf O O Hf O O O Hf Hf O Hf O Hf Hf Hf Hf O Hf O O Hf O O O Hf Hf Hf O O O O O O O O O O O O Hf Hf O Hf Hf O O O Hf O O Hf O O O O O Hf O O O O O O Hf O O Hf O O O O Hf O Nb O O O O O O O O O O O O Nb O Nb Nb Nb O Nb O O O O O Nb Nb", "tags": "0000001010011001100101110011100000010111111100110101001010111010101111111112112222111122112121221122222111122212112212111111212121221221221122221111111111111111111111111111", "positions_angstrom": [[5.554, 1.892, 6.384], [6.562, 4.452, 5.876], [10.26, 9.547, 7.822], [0.335, 1.472, 8.94], [4.855, 10.169, 7.749], [3.696, 0.195, 5.408], [8.486, 5.411, 12.335], [0.95, 10.071, 5.495], [0.591, -0.109, 15.15], [6.982, 8.707, 7.85], [5.445, 3.518, 6.679], [3.752, 6.913, 14.008], [8.868, 10.158, 9.86], [2.313, 3.588, 6.312], [0.058, 5.784, 8.087], [3.455, 7.408, 9.704], [1.303, 5.032, 10.286], [0.138, 5.9, 6.473], [1.889, 1.726, 8.544], [5.335, 7.044, 14.195], [4.656, 7.613, 8.654], [2.07, 7.17, 8.906], [1.922, 9.53, 15.414], [7.578, 3.386, 9.8], [2.177, 0.62, 5.868], [10.296, 10.442, 9.15], [0.399, 3.873, 16.908], [1.816, 8.662, 12.182], [7.449, 1.182, 11.254], [8.821, 9.131, 5.791], [3.919, 3.954, 6.221], [5.776, 3.847, 8.268], [0.394, 7.495, 6.123], [2.238, 0.575, 7.477], [6.264, 9.827, 5.608], [7.505, 10.134, 10.775], [7.304, 8.705, 6.236], [3.648, 1.926, 10.958], [0.787, 6.322, 9.439], [0.285, 6.842, 13.09], [9.869, 9.183, 12.492], [6.683, 3.593, 12.24], [3.48, 8.901, 10.362], [2.622, 4.929, 11.233], [7.601, 5.665, 6.319], [6.919, 4.729, 9.072], [8.51, 9.083, 13.389], [5.218, 2.086, 10.726], [7.612, 5.646, 7.941], [2.324, 5.229, 12.761], [9.173, 5.46, 5.872], [8.43, -0.231, 14.536], [2.057, 3.175, 7.86], [10.387, 9.056, 6.279], [1.036, 9.973, 10.166], [5.102, 0.3, 6.265], [6.912, 5.232, 12.006], [5.566, 8.991, 8.614], [3.646, 6.094, 10.658], [2.346, 9.782, 11.12], [6.737, 2.565, 10.943], [7.103, 7.134, 5.782], [6.057, 6.136, 13.031], [1.957, 2.213, 5.446], [0.333, 8.018, 11.977], [1.336, 4.87, 5.962], [6.171, 9.624, 9.995], [6.565, 5.59, 10.428], [3.132, 3.402, 11.317], [0.022, 7.318, 10.51], [3.076, 1.529, 9.538], [7.461, 9.282, 12.153], [1.596, 0.202, 18.897], [1.185, 1.503, 20.677], [7.908, 6.444, 20.9], [0.897, 6.434, 22.945], [6.95, 4.301, 17.075], [6.102, 2.036, 19.015], [7.896, 5.068, 24.421], [9.647, 3.769, 24.05], [4.399, 1.185, 22.948], [4.399, 5.066, 24.417], [9.622, 2.176, 20.077], [7.704, 8.952, 20.437], [2.587, 6.85, 19.834], [6.975, 0.099, 19.351], [6.145, 9.018, 24.047], [6.149, 3.772, 24.048], [0.796, 6.594, 20.89], [6.187, 7.295, 20.058], [6.145, 7.545, 22.655], [7.961, 1.165, 20.801], [0.896, 1.183, 22.949], [9.088, 5.179, 18.306], [0.895, 7.874, 24.47], [7.895, -0.184, 24.424], [4.054, 9.024, 18.015], [9.594, 8.708, 20.701], [9.645, 9.02, 24.048], [2.648, 2.295, 22.663], [9.647, 2.295, 22.662], [7.894, 7.875, 24.467], [4.4, 2.625, 24.474], [4.175, 7.017, 18.278], [4.207, 4.182, 17.421], [2.342, 9.68, 16.997], [5.895, 5.145, 19.478], [4.393, -0.184, 24.42], [9.647, 7.545, 22.658], [2.647, 7.546, 22.658], [2.312, 8.802, 19.412], [7.896, 6.433, 22.942], [2.42, 3.232, 20.568], [2.384, 2.62, 18.512], [4.396, 6.434, 22.943], [2.648, 3.769, 24.05], [9.672, 7.427, 19.224], [0.897, 5.064, 24.418], [4.376, 6.85, 20.89], [6.252, 3.529, 20.508], [8.454, 7.607, 14.078], [8.049, -0.087, 17.799], [8.781, 7.111, 17.489], [0.36, 5.002, 14.516], [7.898, 2.626, 24.474], [8.784, 1.884, 15.934], [9.644, 5.016, 22.462], [5.507, 9.161, 19.438], [7.897, 1.183, 22.949], [4.355, 2.74, 20.842], [0.896, 2.623, 24.477], [2.639, -0.233, 22.463], [8.27, 3.714, 20.609], [2.647, 5.018, 22.463], [9.642, -0.233, 22.464], [9.586, 5.405, 20.21], [4.396, 7.874, 24.471], [6.144, -0.232, 22.463], [4.367, 2.131, 17.928], [1.395, 6.21, 18.13], [0.894, -0.185, 24.422], [6.148, 5.018, 22.46], [6.149, 2.296, 22.66], [2.645, 9.021, 24.048], [6.875, 7.06, 18.094], [2.044, 4.612, 17.552], [10.268, -0.254, 19.807], [5.639, 6.339, 15.667], [9.623, 8.665, 16.622], [2.842, 4.853, 19.532], [4.61, 1.394, 16.192], [5.36, 9.48, 16.617], [5.679, 8.633, 14.178], [8.923, 5.823, 15.989], [8.304, 3.908, 14.709], [6.189, 1.084, 14.028], [8.978, 2.63, 18.308], [9.25, 1.908, 12.982], [5.076, -0.136, 14.964], [3.241, 10.057, 14.571], [5.625, 5.496, 17.372], [8.986, 3.795, 16.787], [9.273, 5.787, 14.049], [3.058, 0.62, 11.789], [9.549, 0.009, 16.365], [3.69, 0.455, 18.819], [0.376, 3.836, 20.252], [1.626, 7.952, 15.146], [2.547, 5.269, 15.849], [0.267, 0.793, 17.568], [1.981, 6.256, 14.311], [8.006, 2.022, 14.123]]}, "run_times": ["melt and quench of 2 cells with the learned potential PET-MAD, 64 runs (172 atoms): 2,460 to 5,323 s each on 4 vCPUs (AMD EPYC, Intel Xeon).", "r²SCAN relaxation, 128 runs (172 atoms): 103 to 619 s each on 16 vCPUs (AMD EPYC, Intel Xeon).", "HSE06 single point, 4 runs (172 atoms): 422 to 573 s each on 16 vCPUs (AMD EPYC)."]}